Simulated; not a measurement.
{"material": "amorphous BeO on GaN", "family": "amorphous insulators on GaN and silicon carbide", "design": {"channel": "GaN", "host": "Be", "guest": null, "share": 0.4, "nitrogen": 0}, "what": "one periodic stack of amorphous BeO and GaN(0001), with two interfaces", "formula": "Be80Ga120H18N120O89", "method": "Quenched from the melt with the learned potential PET-MAD, and partly relaxed in r²SCAN with the channel's inner planes held. The barriers use this stack's line-up, HSE06 edges for the channel, and dielectric-dependent PBE0 edges for the vibrating glass. The channel is two mirrored halves, whose backs are capped with hydrogen and face each other across a gap.", "check_against_measurements": {"summary": "Barriers for holes were compared with 18 photoemission values from three groups, mostly of simple oxides on GaN. A change of insulator within one group's values was 0.63 eV off, against 1.03 eV for predicting no change, but among the metal oxides alone it was hardly better than predicting no change. Barriers for electrons failed the same check (1.6 eV off, no better than no change), and oxynitrides, the interface's own dipole and the other properties are unchecked.", "properties": {"barrier for holes": {"bar": "missed, with an error in a change of 0.63 eV, where 0.5 was allowed and predicting no change gives 1.03", "least_change_taken_as_resolved": "0.65 eV"}}, "failed": {"barrier for electrons": "an error in a change of 1.63 eV, against a bar of 0.50 and 1.60 for predicting no change"}}, "known_limit": "Against 12 measured cases on GaN and SiC, ten of this method's conduction edges were within about 0.8 eV, as often high as low. MgO's was about 3 eV too low, and that of an oxide of Al and Ti 1.5 eV too high. So a change in the barrier for electrons between insulators was no better than predicting none.", "caveats": ["By our own rule, a cell is partly crystallised if its cations' strongest Bragg peak is over half a perfect crystal's. Glassy ones have 0.15 to 0.4 of it, and some lie between.", "The hybrid's gaps of these glasses can miss those of real films by about 2 eV either way. Silica's is 9.9 eV against a measured 8.9 (Afanas'ev and Stesmans, 2000), and MgO's barriers on GaN are 2.3 eV for holes and 0.1 for electrons, against a measured 1.2 and 2.8 (Supardan and colleagues, 2019)."], "quench_ps": 14.4, "partly_crystallised": false, "strongest_bragg_peak_of_the_cations": 0.202, "barriers_ev": {"electrons": 2.812, "holes": 2.369}, "r2scan_gap_at_one_k_point_ev": 2.378, "largest_force_left_ev_angstrom": 0.007, "structure_from_learned_potential": {"lattice_angstrom": [[9.567, 5.524, 0.0], [-9.567, 5.524, 0.0], [0.0, 0.0, 44.123]], "sites_fractional": [["Ga", 0.0019, 0.4999, 0.6354], ["Ga", 0.1852, 0.8262, 0.6403], ["Ga", 0.0051, 0.9938, 0.6326], ["Ga", 0.1648, 0.332, 0.6351], ["Ga", 0.3435, 0.6594, 0.6402], ["Ga", 0.334, 0.1648, 0.6338], ["Ga", 0.5112, 0.4986, 0.6353], ["Ga", 0.6687, 0.8319, 0.6367], ["Ga", 0.5098, 0.9984, 0.6377], ["Ga", 0.6589, 0.323, 0.636], ["Ga", 0.8372, 0.6673, 0.6336], ["Ga", 0.8364, 0.1686, 0.6341], ["N", 0.1774, 0.6611, 0.6223], ["N", 0.3404, 0.9973, 0.623], ["N", 0.1666, 0.1664, 0.6205], ["N", 0.3391, 0.495, 0.6225], ["N", 0.4996, 0.8278, 0.6226], ["N", 0.4996, 0.3299, 0.6201], ["N", 0.6729, 0.6703, 0.62], ["N", 0.8367, 0.9982, 0.622], ["N", 0.6681, 0.1629, 0.6201], ["N", 0.8285, 0.4934, 0.6222], ["N", 0.0133, 0.8278, 0.6214], ["N", 0.0016, 0.3348, 0.62], ["Ga", 0.1691, 0.6667, 0.5781], ["Ga", 0.334, 0.9983, 0.578], ["Ga", 0.167, 0.1675, 0.5764], ["Ga", 0.3342, 0.5003, 0.5778], ["Ga", 0.4989, 0.832, 0.578], ["Ga", 0.5003, 0.3334, 0.5764], ["Ga", 0.6672, 0.6675, 0.5766], ["Ga", 0.8329, 0.9993, 0.5771], ["Ga", 0.6661, 0.1659, 0.5767], ["Ga", 0.8323, 0.4983, 0.5774], ["Ga", 0.0027, 0.8319, 0.5771], ["Ga", 0.0002, 0.3339, 0.5765], ["N", 0.0, 0.5, 0.5625], ["N", 0.1667, 0.8333, 0.5625], ["N", 0.0, 0.0, 0.5625], ["N", 0.1667, 0.3333, 0.5625], ["N", 0.3333, 0.6667, 0.5625], ["N", 0.3333, 0.1667, 0.5625], ["N", 0.5, 0.5, 0.5625], ["N", 0.6667, 0.8333, 0.5625], ["N", 0.5, 0.0, 0.5625], ["N", 0.6667, 0.3333, 0.5625], ["N", 0.8333, 0.6667, 0.5625], ["N", 0.8333, 0.1667, 0.5625], ["Ga", 0.0, 0.5, 0.5182], ["Ga", 0.1667, 0.8333, 0.5182], ["Ga", 0.0, 0.0, 0.5182], ["Ga", 0.1667, 0.3333, 0.5182], ["Ga", 0.3333, 0.6667, 0.5182], ["Ga", 0.3333, 0.1667, 0.5182], ["Ga", 0.5, 0.5, 0.5182], ["Ga", 0.6667, 0.8333, 0.5182], ["Ga", 0.5, 0.0, 0.5182], ["Ga", 0.6667, 0.3333, 0.5182], ["Ga", 0.8333, 0.6667, 0.5182], ["Ga", 0.8333, 0.1667, 0.5182], ["N", 0.1667, 0.6667, 0.5037], ["N", 0.3333, 1.0, 0.5037], ["N", 0.1667, 0.1667, 0.5037], ["N", 0.3333, 0.5, 0.5037], ["N", 0.5, 0.8333, 0.5037], ["N", 0.5, 0.3333, 0.5037], ["N", 0.6667, 0.6667, 0.5037], ["N", 0.8333, 1.0, 0.5037], ["N", 0.6667, 0.1667, 0.5037], ["N", 0.8333, 0.5, 0.5037], ["N", 0.0, 0.8333, 0.5037], ["N", 1.0, 0.3333, 0.5037], ["Ga", 0.1667, 0.6667, 0.4593], ["Ga", 0.3333, 1.0, 0.4593], ["Ga", 0.1667, 0.1667, 0.4593], ["Ga", 0.3333, 0.5, 0.4593], ["Ga", 0.5, 0.8333, 0.4593], ["Ga", 0.5, 0.3333, 0.4593], ["Ga", 0.6667, 0.6667, 0.4593], ["Ga", 0.8333, 1.0, 0.4593], ["Ga", 0.6667, 0.1667, 0.4593], ["Ga", 0.8333, 0.5, 0.4593], ["Ga", 0.0, 0.8333, 0.4593], ["Ga", 1.0, 0.3333, 0.4593], ["N", 0.0, 0.5, 0.4448], ["N", 0.1667, 0.8333, 0.4448], ["N", 0.0, 0.0, 0.4448], ["N", 0.1667, 0.3333, 0.4448], ["N", 0.3333, 0.6667, 0.4448], ["N", 0.3333, 0.1667, 0.4448], ["N", 0.5, 0.5, 0.4448], ["N", 0.6667, 0.8333, 0.4448], ["N", 0.5, 0.0, 0.4448], ["N", 0.6667, 0.3333, 0.4448], ["N", 0.8333, 0.6667, 0.4448], ["N", 0.8333, 0.1667, 0.4448], ["Ga", 0.0, 0.5, 0.4004], ["Ga", 0.1667, 0.8333, 0.4004], ["Ga", 0.0, 0.0, 0.4004], ["Ga", 0.1667, 0.3333, 0.4004], ["Ga", 0.3333, 0.6667, 0.4004], ["Ga", 0.3333, 0.1667, 0.4004], ["Ga", 0.5, 0.5, 0.4004], ["Ga", 0.6667, 0.8333, 0.4004], ["Ga", 0.5, 0.0, 0.4004], ["Ga", 0.6667, 0.3333, 0.4004], ["Ga", 0.8333, 0.6667, 0.4004], ["Ga", 0.8333, 0.1667, 0.4004], ["N", 0.1667, 0.6667, 0.3859], ["N", 0.3333, 1.0, 0.3859], ["N", 0.1667, 0.1667, 0.3859], ["N", 0.3333, 0.5, 0.3859], ["N", 0.5, 0.8333, 0.3859], ["N", 0.5, 0.3333, 0.3859], ["N", 0.6667, 0.6667, 0.3859], ["N", 0.8333, 1.0, 0.3859], ["N", 0.6667, 0.1667, 0.3859], ["N", 0.8333, 0.5, 0.3859], ["N", 0.0, 0.8333, 0.3859], ["N", 1.0, 0.3333, 0.3859], ["H", 0.3333, 1.0, 0.3628], ["H", 0.1667, 0.1667, 0.3628], ["H", 0.3333, 0.5, 0.3628], ["H", 0.5, 0.8333, 0.3628], ["H", 0.6667, 0.6667, 0.3628], ["H", 0.6667, 0.1667, 0.3628], ["H", 0.8333, 0.5, 0.3628], ["H", 0.0, 0.8333, 0.3628], ["H", 1.0, 0.3333, 0.3628], ["Ga", 0.0026, 0.5084, 0.9978], ["Ga", 0.1619, 0.8395, 0.998], ["Ga", 0.9992, 0.0035, 0.0], ["Ga", 0.1667, 0.3374, 0.9994], ["Ga", 0.3334, 0.669, 0.0067], ["Ga", 0.3323, 0.1677, 0.9996], ["Ga", 0.4977, 0.4946, 0.0001], ["Ga", 0.6681, 0.8399, 0.9997], ["Ga", 0.5016, 0.0081, 0.001], ["Ga", 0.6753, 0.3415, 0.0004], ["Ga", 0.8321, 0.6731, 0.9996], ["Ga", 0.8401, 0.1802, 0.9977], ["N", 0.1685, 0.6745, 0.0134], ["N", 0.3309, 0.9997, 0.0143], ["N", 0.1673, 0.1708, 0.0141], ["N", 0.3333, 0.5027, 0.0151], ["N", 0.5004, 0.8379, 0.0142], ["N", 0.5034, 0.331, 0.0149], ["N", 0.6602, 0.6682, 0.014], ["N", 0.8341, 0.0088, 0.0138], ["N", 0.6712, 0.1712, 0.0144], ["N", 0.8398, 0.5115, 0.015], ["N", 0.9988, 0.8376, 0.0154], ["N", 0.0045, 0.3442, 0.0146], ["Ga", 0.1645, 0.6674, 0.0589], ["Ga", 0.3323, 0.9997, 0.0585], ["Ga", 0.1668, 0.1669, 0.0584], ["Ga", 0.3332, 0.4985, 0.0596], ["Ga", 0.5018, 0.8353, 0.0595], ["Ga", 0.5007, 0.3324, 0.0588], ["Ga", 0.666, 0.6666, 0.0584], ["Ga", 0.8342, 0.0022, 0.0582], ["Ga", 0.6685, 0.168, 0.0585], ["Ga", 0.8345, 0.5019, 0.0586], ["Ga", 0.9997, 0.8337, 0.0588], ["Ga", 0.0004, 0.3348, 0.0583], ["N", 0.0, 0.5, 0.0734], ["N", 0.1667, 0.8333, 0.0734], ["N", 0.0, 0.0, 0.0734], ["N", 0.1667, 0.3333, 0.0734], ["N", 0.3333, 0.6667, 0.0734], ["N", 0.3333, 0.1667, 0.0734], ["N", 0.5, 0.5, 0.0734], ["N", 0.6667, 0.8333, 0.0734], ["N", 0.5, 0.0, 0.0734], ["N", 0.6667, 0.3333, 0.0734], ["N", 0.8333, 0.6667, 0.0734], ["N", 0.8333, 0.1667, 0.0734], ["Ga", 0.0, 0.5, 0.1177], ["Ga", 0.1667, 0.8333, 0.1177], ["Ga", 0.0, 0.0, 0.1177], ["Ga", 0.1667, 0.3333, 0.1177], ["Ga", 0.3333, 0.6667, 0.1177], ["Ga", 0.3333, 0.1667, 0.1177], ["Ga", 0.5, 0.5, 0.1177], ["Ga", 0.6667, 0.8333, 0.1177], ["Ga", 0.5, 0.0, 0.1177], ["Ga", 0.6667, 0.3333, 0.1177], ["Ga", 0.8333, 0.6667, 0.1177], ["Ga", 0.8333, 0.1667, 0.1177], ["N", 0.1667, 0.6667, 0.1322], ["N", 0.3333, 1.0, 0.1322], ["N", 0.1667, 0.1667, 0.1322], ["N", 0.3333, 0.5, 0.1322], ["N", 0.5, 0.8333, 0.1322], ["N", 0.5, 0.3333, 0.1322], ["N", 0.6667, 0.6667, 0.1322], ["N", 0.8333, 1.0, 0.1322], ["N", 0.6667, 0.1667, 0.1322], ["N", 0.8333, 0.5, 0.1322], ["N", 0.0, 0.8333, 0.1322], ["N", 1.0, 0.3333, 0.1322], ["Ga", 0.1667, 0.6667, 0.1766], ["Ga", 0.3333, 1.0, 0.1766], ["Ga", 0.1667, 0.1667, 0.1766], ["Ga", 0.3333, 0.5, 0.1766], ["Ga", 0.5, 0.8333, 0.1766], ["Ga", 0.5, 0.3333, 0.1766], ["Ga", 0.6667, 0.6667, 0.1766], ["Ga", 0.8333, 1.0, 0.1766], ["Ga", 0.6667, 0.1667, 0.1766], ["Ga", 0.8333, 0.5, 0.1766], ["Ga", 0.0, 0.8333, 0.1766], ["Ga", 1.0, 0.3333, 0.1766], ["N", 0.0, 0.5, 0.1911], ["N", 0.1667, 0.8333, 0.1911], ["N", 0.0, 0.0, 0.1911], ["N", 0.1667, 0.3333, 0.1911], ["N", 0.3333, 0.6667, 0.1911], ["N", 0.3333, 0.1667, 0.1911], ["N", 0.5, 0.5, 0.1911], ["N", 0.6667, 0.8333, 0.1911], ["N", 0.5, 0.0, 0.1911], ["N", 0.6667, 0.3333, 0.1911], ["N", 0.8333, 0.6667, 0.1911], ["N", 0.8333, 0.1667, 0.1911], ["Ga", 0.0, 0.5, 0.2354], ["Ga", 0.1667, 0.8333, 0.2354], ["Ga", 0.0, 0.0, 0.2354], ["Ga", 0.1667, 0.3333, 0.2354], ["Ga", 0.3333, 0.6667, 0.2354], ["Ga", 0.3333, 0.1667, 0.2354], ["Ga", 0.5, 0.5, 0.2354], ["Ga", 0.6667, 0.8333, 0.2354], ["Ga", 0.5, 0.0, 0.2354], ["Ga", 0.6667, 0.3333, 0.2354], ["Ga", 0.8333, 0.6667, 0.2354], ["Ga", 0.8333, 0.1667, 0.2354], ["N", 0.1667, 0.6667, 0.25], ["N", 0.3333, 1.0, 0.25], ["N", 0.1667, 0.1667, 0.25], ["N", 0.3333, 0.5, 0.25], ["N", 0.5, 0.8333, 0.25], ["N", 0.5, 0.3333, 0.25], ["N", 0.6667, 0.6667, 0.25], ["N", 0.8333, 1.0, 0.25], ["N", 0.6667, 0.1667, 0.25], ["N", 0.8333, 0.5, 0.25], ["N", 0.0, 0.8333, 0.25], ["N", 1.0, 0.3333, 0.25], ["H", 0.3333, 1.0, 0.2731], ["H", 0.1667, 0.1667, 0.2731], ["H", 0.3333, 0.5, 0.2731], ["H", 0.5, 0.8333, 0.2731], ["H", 0.6667, 0.6667, 0.2731], ["H", 0.6667, 0.1667, 0.2731], ["H", 0.8333, 0.5, 0.2731], ["H", 0.0, 0.8333, 0.2731], ["H", 1.0, 0.3333, 0.2731], ["Be", 0.4683, 0.1695, 0.8944], ["O", 0.3249, 0.7507, 0.8475], ["Be", 0.6074, 0.9539, 0.8877], ["Be", 0.1647, 0.0824, 0.6888], ["Be", 0.6621, 0.8027, 0.7958], ["O", 0.4515, 0.8346, 0.7186], ["Be", 0.3447, 0.301, 0.8789], ["Be", 0.4108, 0.3643, 0.7364], ["O", 0.6677, 0.6823, 0.7809], ["Be", 0.1103, 0.3147, 0.8837], ["Be", 0.1348, 0.2365, 0.7266], ["Be", 0.1505, 0.1833, 0.8302], ["Be", 0.7027, 0.7429, 0.8914], ["O", 0.017, 0.5741, 0.8657], ["Be", 0.5321, 0.5903, 0.8624], ["Be", 0.6508, 0.3309, 0.7092], ["Be", 0.1359, 0.5334, 0.7973], ["O", 0.3465, 0.1577, 0.8724], ["Be", 0.351, 0.8585, 0.9119], ["O", 0.2024, 0.5639, 0.7179], ["O", 0.6028, 0.8987, 0.8547], ["Be", 0.023, 0.9777, 0.7438], ["O", 0.7192, 0.1041, 0.895], ["O", 0.1621, 0.4699, 0.8285], ["Be", 0.4325, 0.1798, 0.6964], ["O", 0.1827, 0.492, 0.8848], ["O", 0.8834, 0.6413, 0.7631], ["O", 0.7405, 0.4753, 0.7991], ["O", 0.382, 0.6046, 0.682], ["O", 0.5069, 0.0095, 0.9588], ["Be", 0.2748, 0.595, 0.8534], ["O", 0.9814, 0.9824, 0.9584], ["O", 0.7775, 0.5227, 0.8589], ["O", 0.2113, 0.2904, 0.8606], ["Be", 0.2215, 0.5842, 0.9139], ["Be", 0.778, 0.0791, 0.7976], ["Be", 0.8838, 0.5356, 0.7368], ["Be", 0.3994, 0.7178, 0.7776], ["Be", 0.0192, 0.2509, 0.9424], ["O", 0.6935, 0.2221, 0.7207], ["O", 0.4998, 0.8542, 0.9136], ["Be", 0.604, 0.903, 0.7026], ["Be", 0.7591, 0.9071, 0.8475], ["O", 0.1514, 0.1035, 0.7232], ["Be", 0.2449, 0.4663, 0.6962], ["O", 0.249, 0.6799, 0.784], ["O", 0.7909, 0.9399, 0.81], ["O", 0.8163, 0.1641, 0.7678], ["Be", 0.0911, 0.8796, 0.8342], ["Be", 0.3916, 0.9191, 0.7018], ["O", 0.0106, 0.5318, 0.9556], ["O", 0.4706, 0.4261, 0.7675], ["O", 0.019, 0.582, 0.8057], ["O", 0.0058, 0.543, 0.6755], ["Be", 0.8256, 0.855, 0.9483], ["Be", 0.1009, 0.9595, 0.9422], ["Be", 0.0961, 0.7217, 0.8859], ["O", 0.9544, 0.6641, 0.9107], ["O", 0.3364, 0.5886, 0.9349], ["O", 0.5192, 0.7956, 0.8006], ["O", 0.1278, 0.3384, 0.6765], ["O", 0.5528, 0.0061, 0.6794], ["Be", 0.2426, 0.4919, 0.7469], ["Be", 0.9555, 0.9602, 0.896], ["O", 0.2064, 0.8757, 0.8106], ["O", 0.7661, 0.4918, 0.7104], ["O", 0.9891, 0.2342, 0.726], ["O", 0.1027, 0.9897, 0.9072], ["Be", 0.064, 0.6839, 0.9385], ["O", 0.7044, 0.7281, 0.8558], ["O", 0.9082, 0.8417, 0.7249], ["O", 0.0061, 0.1895, 0.8155], ["Be", 0.8738, 0.5232, 0.889], ["Be", 0.4284, 0.0889, 0.9418], ["O", 0.8528, 0.6919, 0.6762], ["O", 0.5989, 0.258, 0.6754], ["Be", 0.8581, 0.0761, 0.7446], ["O", 0.1643, 0.3371, 0.9577], ["O", 0.8338, 0.1994, 0.6751], ["O", 0.5681, 0.5245, 0.675], ["O", 0.3179, 0.1311, 0.9581], ["Be", 0.461, 0.1665, 0.8446], ["Be", 0.9746, 0.2642, 0.6916], ["O", 0.2446, 0.8057, 0.6803], ["Be", 0.882, 0.1428, 0.8884], ["O", 0.6756, 0.8733, 0.9576], ["O", 0.1136, 0.4075, 0.7724], ["Be", 0.5464, 0.6478, 0.6884], ["Be", 0.6739, 0.3827, 0.9298], ["O", 0.3254, 0.1371, 0.7716], ["Be", 0.9118, 0.594, 0.6912], ["O", 0.9611, 0.0408, 0.7649], ["Be", 0.0545, 0.4549, 0.8614], ["O", 0.4543, 0.0217, 0.8397], ["Be", 0.9598, 0.3191, 0.7552], ["O", 0.5107, 0.4389, 0.8687], ["O", 0.1013, 0.0257, 0.8171], ["Be", 0.5308, 0.4857, 0.9052], ["Be", 0.2325, 0.0045, 0.8884], ["Be", 0.7482, 0.8126, 0.7272], ["O", 0.4102, 0.5835, 0.844], ["O", 0.6419, 0.8089, 0.6779], ["O", 0.1247, 0.8327, 0.9566], ["Be", 0.1282, 0.3264, 0.7999], ["O", 0.435, 0.4228, 0.9628], ["O", 0.3685, 0.0046, 0.9093], ["Be", 0.5972, 0.0313, 0.8381], ["Be", 0.8166, 0.659, 0.9272], ["Be", 0.8665, 0.377, 0.9457], ["O", 0.405, 0.6191, 0.7526], ["O", 0.4907, 0.2942, 0.7227], ["O", 0.3736, 0.0421, 0.7208], ["Be", 0.8028, 0.669, 0.8486], ["Be", 0.3169, 0.4321, 0.9422], ["O", 0.8839, 0.4127, 0.7564], ["O", 0.2632, 0.3144, 0.8075], ["O", 0.5194, 0.2474, 0.9261], ["Be", 0.899, 0.2052, 0.8363], ["Be", 0.9287, 0.8414, 0.6902], ["Be", 0.1587, 0.7321, 0.7972], ["Be", 0.9639, 0.031, 0.8001], ["O", 0.6014, 0.2491, 0.8705], ["Be", 0.9932, 0.7659, 0.7427], ["O", 0.8845, 0.241, 0.9574], ["Be", 0.8855, 0.5144, 0.7837], ["O", 0.016, 0.2124, 0.9093], ["O", 0.3095, 0.1574, 0.675], ["Be", 0.729, 0.2409, 0.7545], ["O", 0.6767, 0.5197, 0.9182], ["O", 0.176, 0.8707, 0.8658], ["O", 0.0202, 0.6692, 0.7196], ["O", 0.9437, 0.7443, 0.834], ["O", 0.0247, 0.9793, 0.6741], ["Be", 0.6918, 0.5767, 0.6985], ["Be", 0.3693, 0.6783, 0.7192], ["Be", 0.2494, 0.0419, 0.7409], ["O", 0.8112, 0.3789, 0.909], ["Be", 0.3042, 0.8816, 0.8418], ["O", 0.4944, 0.2859, 0.8199], ["Be", 0.538, 0.589, 0.758], ["O", 0.7445, 0.1387, 0.8258], ["Be", 0.405, 0.2878, 0.9413], ["Be", 0.6788, 0.1642, 0.6886], ["O", 0.2064, 0.7191, 0.9121], ["Be", 0.1325, 0.6503, 0.699], ["Be", 0.3901, 0.2991, 0.7921], ["O", 0.599, 0.2234, 0.7719], ["Be", 0.9473, 0.6014, 0.8367], ["O", 0.5473, 0.6453, 0.8992], ["Be", 0.5823, 0.9341, 0.9451], ["Be", 0.62, 0.3962, 0.8572], ["O", 0.1162, 0.911, 0.7577], ["Be", 0.751, 0.6048, 0.7822], ["O", 0.9535, 0.2921, 0.8646], ["O", 0.2745, 0.3795, 0.7264], ["Be", 0.4698, 0.6959, 0.9193], ["O", 0.6299, 0.6514, 0.7221], ["O", 0.8796, 0.0078, 0.8708], ["O", 0.3634, 0.3601, 0.9135], ["O", 0.8135, 0.7106, 0.9602], ["Be", 0.1984, 0.9949, 0.7899], ["Be", 0.4669, 0.7678, 0.8349], ["O", 0.8248, 0.8234, 0.912], ["Be", 0.7225, 0.2456, 0.8894], ["Be", 0.4705, 0.1739, 0.7506], ["Be", 0.2881, 0.4218, 0.8353], ["Be", 0.6152, 0.326, 0.7967], ["O", 0.7317, 0.37, 0.9613], ["O", 0.7345, 0.9453, 0.7274]]}, "structure_after_r2scan": {"lattice_angstrom": [[9.567, 5.524, 0.0], [-9.567, 5.524, 0.0], [0.0, 0.0, 44.123]], "sites_fractional": [["Ga", 0.9969, 0.498, 0.6358], ["Ga", 0.1804, 0.8239, 0.6404], ["Ga", 0.0004, 0.9909, 0.6327], ["Ga", 0.1601, 0.3298, 0.6353], ["Ga", 0.3386, 0.6565, 0.6398], ["Ga", 0.3296, 0.1624, 0.6339], ["Ga", 0.5067, 0.496, 0.6351], ["Ga", 0.6638, 0.8291, 0.6369], ["Ga", 0.5053, 0.9956, 0.6377], ["Ga", 0.6546, 0.3201, 0.6359], ["Ga", 0.8331, 0.6651, 0.6338], ["Ga", 0.8321, 0.1665, 0.6342], ["N", 0.1729, 0.6587, 0.6226], ["N", 0.3364, 0.9953, 0.6231], ["N", 0.1623, 0.1642, 0.6207], ["N", 0.3347, 0.4924, 0.6225], ["N", 0.4957, 0.8256, 0.6225], ["N", 0.4955, 0.3274, 0.6201], ["N", 0.6691, 0.6681, 0.6201], ["N", 0.8323, 0.9959, 0.6222], ["N", 0.664, 0.1605, 0.6202], ["N", 0.8243, 0.4914, 0.6222], ["N", 0.0096, 0.8256, 0.6216], ["N", 0.9976, 0.3333, 0.6202], ["Ga", 0.1685, 0.6663, 0.5782], ["Ga", 0.3336, 0.9981, 0.5781], ["Ga", 0.1664, 0.1673, 0.5766], ["Ga", 0.3335, 0.4999, 0.5778], ["Ga", 0.4985, 0.8319, 0.5779], ["Ga", 0.4998, 0.3331, 0.5765], ["Ga", 0.667, 0.6675, 0.5766], ["Ga", 0.8323, 0.9991, 0.5773], ["Ga", 0.6656, 0.1657, 0.5767], ["Ga", 0.8317, 0.4982, 0.5775], ["Ga", 0.0024, 0.8316, 0.5772], ["Ga", 0.9998, 0.3339, 0.5766], ["N", 0.0, 0.5, 0.5625], ["N", 0.1667, 0.8333, 0.5625], ["N", 0.0, 0.0, 0.5625], ["N", 0.1667, 0.3333, 0.5625], ["N", 0.3333, 0.6667, 0.5625], ["N", 0.3333, 0.1667, 0.5625], ["N", 0.5, 0.5, 0.5625], ["N", 0.6667, 0.8333, 0.5625], ["N", 0.5, 0.0, 0.5625], ["N", 0.6667, 0.3333, 0.5625], ["N", 0.8333, 0.6667, 0.5625], ["N", 0.8333, 0.1667, 0.5625], ["Ga", 0.0, 0.5, 0.5182], ["Ga", 0.1667, 0.8333, 0.5182], ["Ga", 0.0, 0.0, 0.5182], ["Ga", 0.1667, 0.3333, 0.5182], ["Ga", 0.3333, 0.6667, 0.5182], ["Ga", 0.3333, 0.1667, 0.5182], ["Ga", 0.5, 0.5, 0.5182], ["Ga", 0.6667, 0.8333, 0.5182], ["Ga", 0.5, 0.0, 0.5182], ["Ga", 0.6667, 0.3333, 0.5182], ["Ga", 0.8333, 0.6667, 0.5182], ["Ga", 0.8333, 0.1667, 0.5182], ["N", 0.1667, 0.6667, 0.5037], ["N", 0.3333, 1.0, 0.5037], ["N", 0.1667, 0.1667, 0.5037], ["N", 0.3333, 0.5, 0.5037], ["N", 0.5, 0.8333, 0.5037], ["N", 0.5, 0.3333, 0.5037], ["N", 0.6667, 0.6667, 0.5037], ["N", 0.8333, 1.0, 0.5037], ["N", 0.6667, 0.1667, 0.5037], ["N", 0.8333, 0.5, 0.5037], ["N", 0.0, 0.8333, 0.5037], ["N", 1.0, 0.3333, 0.5037], ["Ga", 0.1667, 0.6667, 0.4593], ["Ga", 0.3333, 1.0, 0.4593], ["Ga", 0.1667, 0.1667, 0.4593], ["Ga", 0.3333, 0.5, 0.4593], ["Ga", 0.5, 0.8333, 0.4593], ["Ga", 0.5, 0.3333, 0.4593], ["Ga", 0.6667, 0.6667, 0.4593], ["Ga", 0.8333, 1.0, 0.4593], ["Ga", 0.6667, 0.1667, 0.4593], ["Ga", 0.8333, 0.5, 0.4593], ["Ga", 0.0, 0.8333, 0.4593], ["Ga", 1.0, 0.3333, 0.4593], ["N", 0.0, 0.5, 0.4448], ["N", 0.1667, 0.8333, 0.4448], ["N", 0.0, 0.0, 0.4448], ["N", 0.1667, 0.3333, 0.4448], ["N", 0.3333, 0.6667, 0.4448], ["N", 0.3333, 0.1667, 0.4448], ["N", 0.5, 0.5, 0.4448], ["N", 0.6667, 0.8333, 0.4448], ["N", 0.5, 0.0, 0.4448], ["N", 0.6667, 0.3333, 0.4448], ["N", 0.8333, 0.6667, 0.4448], ["N", 0.8333, 0.1667, 0.4448], ["Ga", 0.0, 0.5, 0.4004], ["Ga", 0.1667, 0.8333, 0.4004], ["Ga", 0.0, 0.0, 0.4004], ["Ga", 0.1667, 0.3333, 0.4004], ["Ga", 0.3333, 0.6667, 0.4004], ["Ga", 0.3333, 0.1667, 0.4004], ["Ga", 0.5, 0.5, 0.4004], ["Ga", 0.6667, 0.8333, 0.4004], ["Ga", 0.5, 0.0, 0.4004], ["Ga", 0.6667, 0.3333, 0.4004], ["Ga", 0.8333, 0.6667, 0.4004], ["Ga", 0.8333, 0.1667, 0.4004], ["N", 0.1667, 0.6667, 0.3859], ["N", 0.3333, 1.0, 0.3859], ["N", 0.1667, 0.1667, 0.3859], ["N", 0.3333, 0.5, 0.3859], ["N", 0.5, 0.8333, 0.3859], ["N", 0.5, 0.3333, 0.3859], ["N", 0.6667, 0.6667, 0.3859], ["N", 0.8333, 1.0, 0.3859], ["N", 0.6667, 0.1667, 0.3859], ["N", 0.8333, 0.5, 0.3859], ["N", 0.0, 0.8333, 0.3859], ["N", 1.0, 0.3333, 0.3859], ["H", 0.3333, 1.0, 0.3628], ["H", 0.1667, 0.1667, 0.3628], ["H", 0.3333, 0.5, 0.3628], ["H", 0.5, 0.8333, 0.3628], ["H", 0.6667, 0.6667, 0.3628], ["H", 0.6667, 0.1667, 0.3628], ["H", 0.8333, 0.5, 0.3628], ["H", 0.0, 0.8333, 0.3628], ["H", 1.0, 0.3333, 0.3628], ["Ga", 0.0026, 0.5092, 0.9979], ["Ga", 0.1615, 0.8401, 0.9983], ["Ga", 0.9985, 0.0035, 1.0], ["Ga", 0.1652, 0.337, 0.9997], ["Ga", 0.3335, 0.6691, 0.0058], ["Ga", 0.3327, 0.1682, 0.9999], ["Ga", 0.4977, 0.4952, 0.9998], ["Ga", 0.6679, 0.8407, 0.9997], ["Ga", 0.5014, 0.0089, 0.0008], ["Ga", 0.6751, 0.3423, 0.0004], ["Ga", 0.8312, 0.6738, 0.9997], ["Ga", 0.8397, 0.1808, 0.9977], ["N", 0.1689, 0.6752, 0.0132], ["N", 0.3311, 0.0003, 0.0144], ["N", 0.167, 0.1708, 0.0141], ["N", 0.3331, 0.5026, 0.0148], ["N", 0.5001, 0.8385, 0.014], ["N", 0.5033, 0.3324, 0.0149], ["N", 0.6596, 0.6688, 0.0141], ["N", 0.8341, 0.0095, 0.0138], ["N", 0.6711, 0.1721, 0.0144], ["N", 0.8397, 0.5122, 0.0149], ["N", 0.9984, 0.8382, 0.0154], ["N", 0.0038, 0.3445, 0.0147], ["Ga", 0.1647, 0.6675, 0.0587], ["Ga", 0.3324, 0.9997, 0.0585], ["Ga", 0.1665, 0.1667, 0.0584], ["Ga", 0.3332, 0.4987, 0.0593], ["Ga", 0.5015, 0.8352, 0.0593], ["Ga", 0.5008, 0.3326, 0.0587], ["Ga", 0.6659, 0.6667, 0.0584], ["Ga", 0.8342, 0.0023, 0.0582], ["Ga", 0.6685, 0.1681, 0.0585], ["Ga", 0.8345, 0.5021, 0.0586], ["Ga", 0.9995, 0.8338, 0.0588], ["Ga", 0.0001, 0.3347, 0.0584], ["N", 0.0, 0.5, 0.0734], ["N", 0.1667, 0.8333, 0.0734], ["N", 0.0, 0.0, 0.0734], ["N", 0.1667, 0.3333, 0.0734], ["N", 0.3333, 0.6667, 0.0734], ["N", 0.3333, 0.1667, 0.0734], ["N", 0.5, 0.5, 0.0734], ["N", 0.6667, 0.8333, 0.0734], ["N", 0.5, 0.0, 0.0734], ["N", 0.6667, 0.3333, 0.0734], ["N", 0.8333, 0.6667, 0.0734], ["N", 0.8333, 0.1667, 0.0734], ["Ga", 0.0, 0.5, 0.1177], ["Ga", 0.1667, 0.8333, 0.1177], ["Ga", 0.0, 0.0, 0.1177], ["Ga", 0.1667, 0.3333, 0.1177], ["Ga", 0.3333, 0.6667, 0.1177], ["Ga", 0.3333, 0.1667, 0.1177], ["Ga", 0.5, 0.5, 0.1177], ["Ga", 0.6667, 0.8333, 0.1177], ["Ga", 0.5, 0.0, 0.1177], ["Ga", 0.6667, 0.3333, 0.1177], ["Ga", 0.8333, 0.6667, 0.1177], ["Ga", 0.8333, 0.1667, 0.1177], ["N", 0.1667, 0.6667, 0.1322], ["N", 0.3333, 1.0, 0.1322], ["N", 0.1667, 0.1667, 0.1322], ["N", 0.3333, 0.5, 0.1322], ["N", 0.5, 0.8333, 0.1322], ["N", 0.5, 0.3333, 0.1322], ["N", 0.6667, 0.6667, 0.1322], ["N", 0.8333, 1.0, 0.1322], ["N", 0.6667, 0.1667, 0.1322], ["N", 0.8333, 0.5, 0.1322], ["N", 0.0, 0.8333, 0.1322], ["N", 1.0, 0.3333, 0.1322], ["Ga", 0.1667, 0.6667, 0.1766], ["Ga", 0.3333, 1.0, 0.1766], ["Ga", 0.1667, 0.1667, 0.1766], ["Ga", 0.3333, 0.5, 0.1766], ["Ga", 0.5, 0.8333, 0.1766], ["Ga", 0.5, 0.3333, 0.1766], ["Ga", 0.6667, 0.6667, 0.1766], ["Ga", 0.8333, 1.0, 0.1766], ["Ga", 0.6667, 0.1667, 0.1766], ["Ga", 0.8333, 0.5, 0.1766], ["Ga", 0.0, 0.8333, 0.1766], ["Ga", 1.0, 0.3333, 0.1766], ["N", 0.0, 0.5, 0.1911], ["N", 0.1667, 0.8333, 0.1911], ["N", 0.0, 0.0, 0.1911], ["N", 0.1667, 0.3333, 0.1911], ["N", 0.3333, 0.6667, 0.1911], ["N", 0.3333, 0.1667, 0.1911], ["N", 0.5, 0.5, 0.1911], ["N", 0.6667, 0.8333, 0.1911], ["N", 0.5, 0.0, 0.1911], ["N", 0.6667, 0.3333, 0.1911], ["N", 0.8333, 0.6667, 0.1911], ["N", 0.8333, 0.1667, 0.1911], ["Ga", 0.0, 0.5, 0.2354], ["Ga", 0.1667, 0.8333, 0.2354], ["Ga", 0.0, 0.0, 0.2354], ["Ga", 0.1667, 0.3333, 0.2354], ["Ga", 0.3333, 0.6667, 0.2354], ["Ga", 0.3333, 0.1667, 0.2354], ["Ga", 0.5, 0.5, 0.2354], ["Ga", 0.6667, 0.8333, 0.2354], ["Ga", 0.5, 0.0, 0.2354], ["Ga", 0.6667, 0.3333, 0.2354], ["Ga", 0.8333, 0.6667, 0.2354], ["Ga", 0.8333, 0.1667, 0.2354], ["N", 0.1667, 0.6667, 0.25], ["N", 0.3333, 1.0, 0.25], ["N", 0.1667, 0.1667, 0.25], ["N", 0.3333, 0.5, 0.25], ["N", 0.5, 0.8333, 0.25], ["N", 0.5, 0.3333, 0.25], ["N", 0.6667, 0.6667, 0.25], ["N", 0.8333, 1.0, 0.25], ["N", 0.6667, 0.1667, 0.25], ["N", 0.8333, 0.5, 0.25], ["N", 0.0, 0.8333, 0.25], ["N", 1.0, 0.3333, 0.25], ["H", 0.3333, 1.0, 0.2731], ["H", 0.1667, 0.1667, 0.2731], ["H", 0.3333, 0.5, 0.2731], ["H", 0.5, 0.8333, 0.2731], ["H", 0.6667, 0.6667, 0.2731], ["H", 0.6667, 0.1667, 0.2731], ["H", 0.8333, 0.5, 0.2731], ["H", 0.0, 0.8333, 0.2731], ["H", 1.0, 0.3333, 0.2731], ["Be", 0.476, 0.1708, 0.8935], ["O", 0.3197, 0.7495, 0.8491], ["Be", 0.607, 0.9556, 0.8885], ["Be", 0.1535, 0.0778, 0.6889], ["Be", 0.6512, 0.7982, 0.7965], ["O", 0.4402, 0.8306, 0.7191], ["Be", 0.3501, 0.3012, 0.8778], ["Be", 0.3989, 0.3597, 0.7365], ["O", 0.6553, 0.6784, 0.781], ["Be", 0.154, 0.3256, 0.8909], ["Be", 0.123, 0.2325, 0.7265], ["Be", 0.1399, 0.1804, 0.8313], ["Be", 0.6963, 0.7391, 0.892], ["O", 0.0205, 0.577, 0.8675], ["Be", 0.526, 0.5862, 0.8622], ["Be", 0.6398, 0.3256, 0.7091], ["Be", 0.1218, 0.5249, 0.7999], ["O", 0.3488, 0.1581, 0.8727], ["Be", 0.3512, 0.8597, 0.9126], ["O", 0.1905, 0.56, 0.7186], ["O", 0.5979, 0.8986, 0.8555], ["Be", 0.0109, 0.974, 0.7442], ["O", 0.7208, 0.1012, 0.8971], ["O", 0.15, 0.4681, 0.8319], ["Be", 0.4183, 0.1725, 0.697], ["O", 0.1773, 0.4847, 0.8879], ["O", 0.8696, 0.6357, 0.7642], ["O", 0.7239, 0.4691, 0.8004], ["O", 0.3708, 0.6007, 0.6826], ["O", 0.5091, 0.0143, 0.9587], ["Be", 0.2667, 0.5931, 0.8544], ["O", 0.9785, 0.9827, 0.9583], ["O", 0.7824, 0.527, 0.8609], ["O", 0.2125, 0.2899, 0.861], ["Be", 0.2168, 0.5838, 0.9163], ["Be", 0.766, 0.0727, 0.7973], ["Be", 0.8702, 0.5303, 0.7378], ["Be", 0.387, 0.711, 0.7793], ["Be", 0.0172, 0.2522, 0.9422], ["O", 0.6832, 0.2177, 0.7208], ["O", 0.4977, 0.8542, 0.9142], ["Be", 0.5926, 0.8991, 0.7028], ["Be", 0.7541, 0.908, 0.848], ["O", 0.1386, 0.0986, 0.7231], ["Be", 0.2339, 0.4635, 0.6966], ["O", 0.2364, 0.6708, 0.7862], ["O", 0.7817, 0.9351, 0.8105], ["O", 0.8044, 0.1591, 0.7678], ["Be", 0.0856, 0.879, 0.835], ["Be", 0.3789, 0.9133, 0.7021], ["O", 0.0107, 0.5329, 0.9557], ["O", 0.4581, 0.4209, 0.7676], ["O", 0.0045, 0.5743, 0.8073], ["O", 0.9953, 0.5396, 0.6758], ["Be", 0.8214, 0.8562, 0.9483], ["Be", 0.0918, 0.9531, 0.9419], ["Be", 0.0986, 0.7247, 0.8865], ["O", 0.9538, 0.6676, 0.9119], ["O", 0.3352, 0.5924, 0.9374], ["O", 0.5092, 0.7923, 0.8017], ["O", 0.1187, 0.3355, 0.6768], ["O", 0.5444, 0.0024, 0.6796], ["Be", 0.23, 0.4879, 0.7476], ["Be", 0.9518, 0.9571, 0.8956], ["O", 0.1962, 0.8714, 0.8108], ["O", 0.7536, 0.4871, 0.7111], ["O", 0.9783, 0.2315, 0.7261], ["O", 0.0998, 0.9891, 0.9071], ["Be", 0.0623, 0.6852, 0.9392], ["O", 0.6969, 0.7241, 0.8564], ["O", 0.8955, 0.8373, 0.7253], ["O", 0.991, 0.1872, 0.8172], ["Be", 0.8797, 0.5278, 0.8907], ["Be", 0.4302, 0.0929, 0.9415], ["O", 0.8437, 0.688, 0.6765], ["O", 0.5915, 0.2551, 0.6752], ["Be", 0.8463, 0.0718, 0.7447], ["O", 0.1624, 0.3372, 0.958], ["O", 0.825, 0.1964, 0.6751], ["O", 0.5574, 0.521, 0.6751], ["O", 0.3232, 0.1364, 0.9585], ["Be", 0.4498, 0.1645, 0.8431], ["Be", 0.965, 0.262, 0.6917], ["O", 0.2335, 0.8017, 0.6808], ["Be", 0.8831, 0.1432, 0.8883], ["O", 0.6765, 0.8767, 0.9576], ["O", 0.0993, 0.4014, 0.7734], ["Be", 0.535, 0.6438, 0.6884], ["Be", 0.674, 0.3821, 0.9293], ["O", 0.3105, 0.1308, 0.7709], ["Be", 0.9, 0.5893, 0.6917], ["O", 0.9526, 0.0401, 0.7656], ["Be", 0.0447, 0.4457, 0.8641], ["O", 0.445, 0.0197, 0.8397], ["Be", 0.9462, 0.3154, 0.7557], ["O", 0.512, 0.4375, 0.8696], ["O", 0.0914, 0.0238, 0.8179], ["Be", 0.5274, 0.4878, 0.9062], ["Be", 0.233, 0.0058, 0.8889], ["Be", 0.7353, 0.8071, 0.7278], ["O", 0.401, 0.5771, 0.8448], ["O", 0.631, 0.8044, 0.678], ["O", 0.1228, 0.8338, 0.9569], ["Be", 0.1098, 0.3071, 0.7978], ["O", 0.4373, 0.4265, 0.9618], ["O", 0.3691, 0.0052, 0.9095], ["Be", 0.5858, 0.0274, 0.838], ["Be", 0.8142, 0.6594, 0.9277], ["Be", 0.8647, 0.3776, 0.9457], ["O", 0.392, 0.6147, 0.7536], ["O", 0.4782, 0.2887, 0.7227], ["O", 0.3595, 0.0355, 0.7207], ["Be", 0.799, 0.6689, 0.8495], ["Be", 0.3156, 0.435, 0.9435], ["O", 0.8705, 0.4083, 0.7574], ["O", 0.2461, 0.309, 0.8073], ["O", 0.5172, 0.2516, 0.925], ["Be", 0.8797, 0.2096, 0.8359], ["Be", 0.9172, 0.8367, 0.6907], ["Be", 0.1456, 0.7251, 0.7982], ["Be", 0.9523, 0.0257, 0.801], ["O", 0.6091, 0.2513, 0.8702], ["Be", 0.9789, 0.7599, 0.7435], ["O", 0.8835, 0.2417, 0.9573], ["Be", 0.8702, 0.5082, 0.7853], ["O", 0.0201, 0.22, 0.9085], ["O", 0.2987, 0.1532, 0.6751], ["Be", 0.7147, 0.2345, 0.7548], ["O", 0.6742, 0.521, 0.9184], ["O", 0.1741, 0.8719, 0.8664], ["O", 0.0069, 0.6637, 0.7204], ["O", 0.94, 0.7443, 0.8354], ["O", 0.0141, 0.9739, 0.6744], ["Be", 0.6776, 0.5703, 0.6992], ["Be", 0.3577, 0.6747, 0.7197], ["Be", 0.2359, 0.0357, 0.7409], ["O", 0.813, 0.383, 0.9097], ["Be", 0.2979, 0.8794, 0.8423], ["O", 0.4687, 0.2726, 0.818], ["Be", 0.5239, 0.5836, 0.7587], ["O", 0.7278, 0.1319, 0.8244], ["Be", 0.402, 0.2877, 0.941], ["Be", 0.6697, 0.1609, 0.6885], ["O", 0.2063, 0.7206, 0.913], ["Be", 0.1205, 0.6466, 0.6995], ["Be", 0.3742, 0.2926, 0.7921], ["O", 0.5856, 0.2181, 0.7721], ["Be", 0.944, 0.6004, 0.839], ["O", 0.5406, 0.6428, 0.9001], ["Be", 0.5868, 0.9413, 0.9446], ["Be", 0.6314, 0.4009, 0.8628], ["O", 0.1026, 0.9056, 0.7579], ["Be", 0.7354, 0.5977, 0.7829], ["O", 0.9071, 0.2924, 0.8649], ["O", 0.2624, 0.375, 0.7271], ["Be", 0.4667, 0.6972, 0.9204], ["O", 0.6168, 0.6466, 0.7224], ["O", 0.8788, 0.008, 0.8708], ["O", 0.3492, 0.3582, 0.9129], ["O", 0.811, 0.7123, 0.9605], ["Be", 0.1871, 0.9899, 0.7898], ["Be", 0.4606, 0.7673, 0.8362], ["O", 0.8208, 0.8228, 0.9119], ["Be", 0.7522, 0.2554, 0.8858], ["Be", 0.457, 0.17, 0.7511], ["Be", 0.2736, 0.4187, 0.8353], ["Be", 0.5972, 0.3198, 0.797], ["O", 0.7293, 0.3702, 0.9612], ["O", 0.7233, 0.9405, 0.7279]]}, "definitions": "The barrier for holes is the channel's valence edge less the insulator's, and that for electrons is the insulator's conduction edge less the channel's. By our own rule, the glass's valence edge passes over one filled level for every 20 anions, which in oxides usually puts it 0.2 to 0.7 eV under the highest, and with nitrogen can put it further. Its conduction edge passes over up to as many empty levels that are spread over fewer than ten atoms.", "run_times": ["r²SCAN and HSE06 on the channel's crystal (4 atoms): 11 s on 16 vCPUs (Intel Xeon).", "melt, quench and vibrations of the glass with PET-MAD, 6 runs (152 atoms): 3,662 to 5,825 s each on 4 vCPUs (AMD EPYC).", "r²SCAN relaxation of the glass in the DFT code, 6 runs (152 atoms): 61 to 230 s each on 16 vCPUs (AMD EPYC, Intel Xeon).", "levels of the glass in the DFT code, once with HSE06 and twice with dielectric-dependent PBE0, 6 runs (152 atoms): 126 to 235 s each on 16 vCPUs (AMD EPYC, Intel Xeon).", "melt and quench of the insulator on the channel with PET-MAD, 10 runs (337 atoms): 764 to 3,295 s each on 16 vCPUs (AMD EPYC, Intel Xeon).", "r²SCAN relaxation of the stack in the DFT code, 10 runs (427 atoms): 246 to 513 s each on 16 vCPUs (AMD EPYC, Intel Xeon)."]}